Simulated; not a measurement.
{"formula": "CoZn3", "space_group": "P6_3/mmc", "property": "magnetocrystalline anisotropy and orbital moments", "method": {"name": "r²SCAN with spin–orbit coupling, in the projected form, by second variation, summed by tetrahedra", "program": "dft", "known_error": "On 20 ferromagnetic metals in our tests, given their measured structures and orders, it had the measured easy direction for 16 and the anisotropy constant within a factor of two for 10, but another order can reverse its sign. r²SCAN has no unique form for spins that can tilt. On 60 random magnets with small cells, in the DFT code but with smearing, older PAW data and coarser k-meshes, the spin–orbit part in its multicollinear form, which we trust less, differed from the projected form's by a median of 21%, and had the other sign for 6. In the projected form, second variation came within 10% of self-consistent runs for 56 of the 58 of those that had both."}, "notes": ["In the calculated order, spins are opposed in half of the Co–Co pairs at 3.71 Å and in all at 4.25 Å. The real crystal's pattern can be another.", "The anisotropy is for 0 K, and includes the dipolar energy. We haven't tested the orbital moments against measurements.", "The remaining notes are on the crystal's structure and ground state.", "r²SCAN puts the magnetic metals Cr, Fe and Co too low in energy beside many of their compounds, so one that has been made can seem unstable, most of all where that element is among its competing phases.", "r²SCAN can give a metal moments that are too large, or that the real one lacks, and can choose the wrong order."], "caution": "The crystal's structure or ground state is in some doubt; see the notes after the results.", "structure": {"cell": {"a": 5.274, "c": 4.252}, "sites": [["Co", "2c", "1/3", "2/3", 0.25], ["Zn", "6h", 0.8299, 0.6598, 0.25]], "relaxed_in": "r²SCAN", "starting_structure": "a calculated one from the Alexandria database"}, "values": {"anisotropy_constant_MJ_per_m3": -0.25, "anisotropy_energy_meV_per_magnetic_atom": -0.079, "easy_plane_at_right_angles_to": "c", "direction_is_clear_of_the_k_point_error": true, "orbital_moments_μB": {"spins along c": {"Co": 0.08}, "spins along a": {"Co": 0.079}}}, "ground_state": {"method": "r²SCAN", "program": "dft", "energy_above_hull_meV_per_atom": 58, "magnetic_order": "antiferromagnetic"}, "notes_on_the_results": {"notes": ["Spin–orbit coupling is added to the collinear state by second variation. In r²SCAN the spin moments within atomic spheres are Co ±1.51 μB.", "The spins lie in the plane at right angles to c. Along c they cost 0.079 meV per magnetic atom more, so K = −0.249 MJ/m³, to within about 0.014 from the k-points and how they are summed.", "In meV per magnetic atom, the energy along a less that along c is made of −0.066 from spin–orbit coupling in second variation with smearing, −0.005 from removing the smearing and −0.009 from the dipolar fields between the atoms (without a sample's shape). Half the change in each element's spin–orbit energy is Co −0.045, Zn −0.021. That splits what two elements cause together equally between them, and would add up to the first part if second order were exact.", "Orbital moments are means over a site's atoms, projected on orthogonalised (Löwdin) atomic orbitals, in second variation, and positive where parallel to the atom's spin.", "The dipolar part is summed over the spin density of the run without spin–orbit coupling. It leaves out each atom's field on itself, taking an atom to be all the points that lie nearest to it.", "In its projected form, r²SCAN sees the spin density only along the direction that is being tested, so a tilt of the spins away from that direction has no exchange field.", "The finest k-mesh has 1,920 points. The directions' energies are summed on it by tetrahedra, which have no smearing but converge more slowly with the k-mesh. The density, the spin and orbital moments and the elements' shares have a Gaussian smearing of 0.1 eV. The PAW data and the cutoff, of 561 eV, are the defaults of the DFT code.", "The remaining notes are on the crystal's structure and ground state.", "Another structure of this formula, one from the Materials Project in space group I4/mmm, lies 24 meV per atom below the crystal.", "In its magnetic order, a distortion shifts atoms by up to 0.09 Å, which is averaged out in the structure that is given."]}, "run_times": {"this_property": ["r²SCAN single point (16 atoms, 240 k-points, spin-polarised): 15 s on 8 vCPUs (Intel Xeon).", "NumPy and SciPy, dipolar sum over the spin density: 4 s on 8 vCPUs (Intel Xeon).", "r²SCAN single point with force-theorem magnetic anisotropy, continued from the converged state (16 atoms, 240 k-points, 1,920-point k-mesh for the non-self-consistent bands, spin-polarised): 3.5 min on 8 vCPUs (Intel Xeon).", "Together these used 31 vCPU-minutes."]}}